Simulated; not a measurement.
{"material": "amorphous Zn₄₀In₃₄Sn₂₆ oxide", "family": "amorphous oxide semiconductors", "design": {"base": "In", "second": "Zn", "second_percent": 40, "third": "Sn", "third_percent": 26, "fourth": null, "fourth_percent": 0}, "nominal_atomic_percent": {"In": 13.99, "O": 58.85, "Sn": 10.7, "Zn": 16.46}, "method": "One cell of this glass, which learned potentials quenched from the melt and DFT then relaxed. One cell's values scatter about the glass's. Springs kept the hot anions from pairing. So fast a quench leaves more disorder than a real glass has, and the composition may really crystallise or unmix. VASP then calculated the cells in r²SCAN+rVV10 at one k-point, without spin. A cell counts as relaxed if no force is over 0.15 eV/Å. A learned potential proposes how the ions follow a strain or a field, and directions in which it slides are pinned. That can leave one cell's modulus a fifth too high. The moduli are Voigt's averages, an upper bound. Neighbours are counted within 1.32 times the cation's usual distance to its three nearest anions, and their means are over the cations. The mean bond length averages each kind of bond's median. The formation energy is from the elements' crystals and molecules, whose runs had their own cutoff and k-meshes, with no correction. The electrons' responses are plain r²SCAN's. The spectrum is of independent electrons on a finer mesh, with the empty bands raised by HSE06's shift. Tauc's line is fitted where α is 30,000 to 200,000 per cm, and no gap is given where it ends well below the cells' lowest transitions. The index is at 633 nm, from ε∞ in a finite field, with that spectrum's dispersion.", "check_against_measurements": {"summary": "Against measurements on dense films and bulk glasses of oxides and oxynitrides, this method's mean error, and its root-mean-square error in a change, were: density 1% low and 5% (45 cases); Young's modulus 18% low and 21% (29 cases); index 1% high and 3% (34 cases); dielectric constant κ 3% low and 37% (76 cases); Tauc gap 13% low and 23% (31 cases, and 1 with no value). Over amorphous materials of all sorts, they were 1% high and 2% for 50 bond lengths, and 1% high and 13% for 53 coordination numbers. No formation energy or thermal conductivity was compared.", "properties": {"density": {"bar": "met", "least_change_taken_as_resolved": "12%"}, "Young's modulus": {"bar": "missed, with an error in a change of 21% (23% among films), against a bar of 11% and 64% for predicting no change", "least_change_taken_as_resolved": "26%"}, "refractive index": {"bar": "missed, with an error in a change of 4.1% among films, against a bar of 3.5% and 19% for predicting no change", "least_change_taken_as_resolved": "7%"}, "dielectric constant κ": {"bar": "missed, with an error in a change of 37% (45% among films), against a bar of 15% and 90% for predicting no change", "least_change_taken_as_resolved": "57%"}, "mean bond length": {"bar": "missed, with an error in a change of 2.7% among films, against a bar of 2% and 22% for predicting no change", "least_change_taken_as_resolved": "4%"}, "mean coordination number": {"bar": "missed, with an error in a change of 13% (15% among films), against a bar of 10% and 69% for predicting no change", "least_change_taken_as_resolved": "17%"}}}, "atoms_in_the_cell": {"In": 14, "O": 60, "Sn": 11, "Zn": 17}, "density_g_per_cm3": 6.488, "youngs_modulus_gpa": 121.997, "mean_coordination": 5.167, "mean_bond_length_angstrom": 2.086, "formation_energy_ev_per_atom": -1.727, "bulk_modulus_gpa": 124.02, "shear_modulus_gpa": 45.656, "failures": [], "structure_from_the_learned_potential": {"cubic_cell_side_angstrom": 10.856, "positions_angstrom": {"In": [[5.898, 2.8, 5.002], [6.082, 8.582, 2.529], [7.704, 8.511, 7.92], [3.203, 6.986, 1.096], [3.528, 1.974, 9.932], [6.382, 5.705, 6.895], [6.473, 2.611, 8.307], [3.472, 5.407, 4.114], [5.763, 4.081, 0.332], [10.233, 10.214, 9.309], [0.33, 8.582, 6.668], [0.632, 1.512, 1.342], [0.439, 6.25, 3.661], [6.48, 10.414, 10.273]], "O": [[10.771, 3.233, 6.89], [4.876, 6.775, 2.517], [5.373, 6.081, 5.018], [10.207, 6.883, 5.469], [10.112, 3.697, 9.861], [6.491, 9.909, 6.465], [4.791, 3.576, 9.382], [4.363, 1.495, 5.871], [9.894, 8.165, 8.231], [10.109, 7.905, 2.884], [2.617, 3.991, 5.289], [1.814, 7.766, 8.143], [7.723, 6.824, 3.24], [4.686, 5.939, 10.738], [5.695, 8.787, 9.119], [2.311, 0.634, 0.145], [0.145, 10.772, 2.575], [7.263, 1.209, 0.451], [7.178, 8.059, 0.824], [7.552, 4.096, 4.286], [2.358, 2.151, 8.108], [4.444, 7.245, 7.236], [1.52, 3.061, 2.322], [7.473, 3.832, 9.97], [4.673, 2.412, 1.028], [1.189, 9.358, 4.97], [8.385, 1.752, 8.622], [3.413, 8.711, 10.617], [3.397, 10.114, 7.412], [0.315, 10.552, 7.522], [10.737, 5.582, 8.253], [1.71, 6.168, 10.652], [7.423, 7.469, 6.091], [4.612, 9.154, 4.224], [2.15, 5.753, 2.484], [5.455, 3.836, 6.824], [2.211, 6.867, 5.004], [7.551, 9.465, 3.725], [1.992, 3.554, 10.369], [1.401, 1.262, 5.229], [8.195, 9.906, 9.304], [7.243, 4.642, 1.711], [2.359, 8.692, 2.2], [0.294, 8.87, 10.685], [8.249, 4.562, 7.245], [7.209, 1.749, 6.323], [5.317, 10.208, 1.278], [10.387, 0.985, 10.544], [3.29, 0.633, 2.822], [6.236, 1.046, 3.808], [9.285, 1.311, 4.81], [9.388, 9.645, 5.52], [10.174, 5.35, 1.966], [9.468, 2.514, 1.661], [2.537, 4.82, 7.915], [10.418, 4.337, 4.412], [9.442, 6.52, 10.465], [4.831, 3.882, 3.391], [7.182, 6.494, 8.751], [5.29, 0.905, 9.034]], "Sn": [[3.709, 8.599, 8.61], [8.806, 5.174, 9.13], [6.288, 5.436, 3.305], [0.002, 0.065, 4.556], [0.322, 7.17, 9.577], [3.29, 10.214, 1.257], [7.619, 0.126, 5.096], [8.818, 2.231, 10.54], [0.92, 3.678, 8.595], [9.046, 3.971, 2.899], [8.741, 7.981, 4.52]], "Zn": [[3.367, 2.604, 2.49], [0.96, 3.099, 5.035], [9.1, 2.249, 6.851], [0.313, 9.048, 1.735], [5.454, 8.221, 5.722], [9.895, 5.055, 6.273], [2.639, 6.36, 6.832], [3.491, 3.24, 6.829], [4.273, 0.256, 4.408], [6.167, 7.202, 10.309], [2.745, 8.606, 4.181], [8.817, 6.97, 1.414], [1.075, 4.604, 1.075], [3.332, 5.014, 9.646], [5.083, 0.216, 7.193], [6.023, 1.225, 1.914], [1.948, 0.58, 7.022]]}}, "structure_relaxed_by_dft": {"cubic_cell_side_angstrom": 10.846, "positions_angstrom": {"In": [[5.89, 2.792, 5.003], [6.062, 8.582, 2.526], [7.696, 8.505, 7.905], [3.191, 6.982, 1.094], [3.529, 1.979, 9.922], [6.363, 5.703, 6.897], [6.478, 2.616, 8.3], [3.469, 5.413, 4.107], [5.754, 4.084, 0.328], [10.221, 10.212, 9.29], [0.337, 8.564, 6.656], [0.645, 1.519, 1.336], [0.44, 6.244, 3.661], [6.474, 10.405, 10.265]], "O": [[10.767, 3.225, 6.882], [4.87, 6.767, 2.516], [5.364, 6.072, 5.014], [10.201, 6.878, 5.471], [10.105, 3.693, 9.858], [6.49, 9.893, 6.455], [4.791, 3.584, 9.363], [4.348, 1.497, 5.871], [9.879, 8.159, 8.217], [10.101, 7.901, 2.89], [2.603, 4.019, 5.299], [1.817, 7.755, 8.134], [7.738, 6.788, 3.244], [4.68, 5.942, 10.738], [5.693, 8.781, 9.102], [2.305, 0.63, 0.129], [0.147, 10.769, 2.568], [7.256, 1.212, 0.456], [7.169, 8.054, 0.834], [7.536, 4.072, 4.28], [2.35, 2.144, 8.108], [4.445, 7.21, 7.234], [1.508, 3.059, 2.355], [7.474, 3.83, 9.973], [4.663, 2.417, 1.02], [1.193, 9.355, 4.964], [8.389, 1.752, 8.613], [3.411, 8.701, 10.598], [3.403, 10.087, 7.387], [0.326, 10.538, 7.505], [10.723, 5.576, 8.245], [1.708, 6.167, 10.636], [7.419, 7.451, 6.083], [4.611, 9.145, 4.215], [2.149, 5.747, 2.481], [5.445, 3.832, 6.816], [2.199, 6.869, 4.996], [7.54, 9.446, 3.715], [1.986, 3.544, 10.375], [1.414, 1.264, 5.212], [8.185, 9.898, 9.296], [7.236, 4.638, 1.707], [2.358, 8.682, 2.195], [0.296, 8.868, 10.668], [8.231, 4.55, 7.24], [7.2, 1.731, 6.322], [5.311, 10.202, 1.273], [10.384, 0.984, 10.532], [3.283, 0.636, 2.81], [6.229, 1.042, 3.805], [9.277, 1.318, 4.797], [9.374, 9.641, 5.516], [10.166, 5.343, 1.964], [9.462, 2.506, 1.666], [2.52, 4.813, 7.919], [10.4, 4.338, 4.409], [9.436, 6.511, 10.462], [4.819, 3.87, 3.393], [7.176, 6.486, 8.748], [5.289, 0.912, 9.028]], "Sn": [[3.709, 8.577, 8.594], [8.797, 5.17, 9.122], [6.283, 5.425, 3.305], [0.009, 0.07, 4.549], [0.317, 7.167, 9.565], [3.284, 10.203, 1.247], [7.616, 0.121, 5.085], [8.813, 2.228, 10.536], [0.917, 3.669, 8.592], [9.034, 3.966, 2.896], [8.734, 7.968, 4.517]], "Zn": [[3.366, 2.619, 2.498], [0.963, 3.097, 5.007], [9.099, 2.24, 6.829], [0.3, 9.043, 1.726], [5.443, 8.212, 5.72], [9.889, 5.046, 6.272], [2.624, 6.336, 6.813], [3.485, 3.235, 6.825], [4.251, 0.257, 4.404], [6.167, 7.198, 10.301], [2.742, 8.6, 4.171], [8.799, 6.956, 1.413], [1.066, 4.597, 1.073], [3.329, 5.027, 9.638], [5.087, 0.216, 7.187], [6.011, 1.232, 1.917], [1.963, 0.579, 7.007]]}}, "run_times": ["melt and quench on the learned potential PET-MAD-S 1.6 (with VASP's single points, to correct its pressure), 6 runs (97 to 102 atoms): 2,418 to 6,190 s each on 16 vCPUs (AMD EPYC, Intel Xeon).", "r²SCAN+rVV10 relaxation in VASP, 6 runs (97 to 102 atoms): 801 to 2,962 s each on 16 vCPUs (AMD EPYC).", "r²SCAN response to a field in VASP, 4 runs (97 to 102 atoms): 2,385 to 2,827 s each on 16 vCPUs (AMD EPYC).", "r²SCAN+rVV10 force constants in VASP, 4 runs (97 to 102 atoms): 1,295 to 2,455 s each on 16 vCPUs (AMD EPYC, Intel Xeon).", "r²SCAN+rVV10 elastic constants in VASP, 6 runs (97 to 102 atoms): 2,422 to 3,393 s each on 16 vCPUs (AMD EPYC, Intel Xeon).", "HSE06 levels in VASP, 4 runs (97 to 102 atoms): 228 to 365 s each on 16 vCPUs (AMD EPYC, Intel Xeon).", "r²SCAN optical spectrum in VASP, 4 runs (97 to 102 atoms): 1,410 to 2,788 s each on 16 vCPUs (AMD EPYC, Intel Xeon)."]}